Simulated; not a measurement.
{"formula": "PdCuSn2", "space_group": "P2_1/m", "property": "Bader charges", "method": {"name": "r²SCAN, with Bader's analysis of the density", "program": "our DFT code", "known_error": "In our tests on over 100 crystals, our DFT code's and VASP's mean charges of an element differed by 0.01 e in the median, and by about 0.3 e at most, in perchlorates, where our DFT code's match a calculation with all the electrons."}, "notes": ["Sites are numbered by element in the order of the structure's list, and are given only where an element's atoms differ by 0.05 e or more.", "A Bader charge is not an oxidation state: in a salt it's usually smaller, and in an alloy it also counts how the atoms share the space.", "Our own script averages the atoms' charges, and gives any maximum of the density on a bond between two like atoms of a non-metal or metalloid to those atoms.", "Electrons between the atoms, as in an electride, count as an atom's unless the density has a maximum there.", "The values leave out spin–orbit coupling."], "caution": "The crystal's structure or ground state is in some doubt; see the notes after the results.", "structure": {"cell": {"a": 5.259, "b": 4.15, "c": 7.307, "beta": 110.63}, "sites": [["Pd", "2e", 0.1502, 0.25, 0.2883], ["Cu", "2e", 0.1804, 0.25, 0.7947], ["Sn", "2e", 0.7136, 0.25, 0.4319], ["Sn", "2e", 0.7216, 0.25, 0.9246]], "relaxed_in": "r²SCAN", "starting_structure": "a calculated one from the Alexandria database"}, "values": {"mean_charges_e": {"Pd": -0.75, "Cu": -0.13, "Sn": 0.44}, "charges_of_unlike_sites_e": {"Sn1": 0.47, "Sn2": 0.41}, "mean_basin_volumes_Å3": {"Pd": 19.1, "Cu": 14.3, "Sn": 20.6}}, "ground_state": {"method": "r²SCAN", "program": "our DFT code", "energy_above_hull_meV_per_atom": 75, "magnetic_order": "none"}, "notes_on_the_results": {"notes": ["The remaining notes are on the crystal's structure and ground state.", "Another structure of this formula, one built by analogy with a form of PdAuSn₂, in space group P-3m1, lies 67 meV per atom below the crystal."]}, "run_times": {"this_property": ["Our DFT code, r²SCAN single point with Bader charges (8 atoms, 600 k-points): 14 s on 16 vCPUs (AMD EPYC)."]}}